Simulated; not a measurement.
{"formula": "CrSi", "space_group": "P2_13", "property": "relaxed structure and ground state", "method": {"name": "BLYP", "program": "dft", "in_general": "The crystal is relaxed with density functional theory in a plane-wave PAW code, using BLYP, a GGA functional, with spin. DFT starts from a learned potential's guess (PET-MAD or PET-OMat) where that lies near the starting structure, and from the starting structure too where the guess goes far. A few collinear magnetic orders are tried wherever a moment survives, and the relaxation keeps the starting symmetry unless such an order lowers it. All this is at 0 K, for perfectly ordered crystals, without zero-point energy, spin–orbit coupling, a Hubbard U or long-range dispersion forces."}, "caution": "Some of these results are doubtful; see the notes after them.", "structure": {"cell": {"a": 4.664}, "sites": [["Cr", "4a", 0.1142, 0.1142, 0.1142], ["Si", "4a", 0.4037, 0.4037, 0.4037]], "relaxed_in": "BLYP", "starting_structure": "a measured one from the Crystallography Open Database", "before_relaxation": {"space_group": "P2_13", "cell": {"a": 4.62}, "sites": [["Cr", "4a", 0.114, 0.114, 0.114], ["Si", "4a", 0.404, 0.404, 0.404]]}}, "values": {"volume_Å3_per_atom": 12.69, "density_g_per_cm3": 5.24, "formation_energy_eV_per_atom": -0.016, "band_gap_eV": 0.0, "magnetic_order": "ferromagnetic", "net_spin_moment_μB_per_formula_unit": 0.57, "largest_atomic_spin_moment_μB": 0.54}, "measured": ["Measured at an unlisted temperature: a = 4.620 Å (Arkiv foer Kemi, Mineralogi och Geologi, A 11, 1, 1934; COD 1010034). Cells that old were often given in kX units, and so may be 0.2% too short. The relaxed volume is 2.9% larger. In the measured cell, the relaxed fractional coordinates put every atom within 0.01 Å of its measured place."], "notes_on_the_results": {"notes": ["Relaxed CrSi: space group P2_13, 8 atoms in the primitive cell, 12.69 Å³ per atom, 5.24 g/cm³", "Neighbours: Cr has 7 Si (1 at 2.34, 3 at 2.46 and 3 at 2.61 Å) and 6 Cr at 2.86 Å. Si has 7 Cr (1 at 2.34, 3 at 2.46 and 3 at 2.61 Å). The shortest Si–Si distance is 2.88 Å.", "Formation energy: −0.016 eV per atom, from antiferromagnetic bcc Cr (space group Im-3m) and Si (space group Fd-3m).", "Magnetism: undecided, since the lowest states are too close to rank with confidence. One has opposed spins and no net moment, and the results here are for another, which is ferromagnetic, with a net moment of 0.57 μB per formula unit (μ₀M = 0.261 T). The moments within atomic spheres, whose radii are about 0.4 of each atom's shortest bond and so grow with it, are Cr 0.54 μB. DFT often gives a metal weak moments that the real one lacks, so these may not be real.", "This is the lowest state found from 15 collinear starts. On the structure relaxed from parallel spins, rougher runs with fewer k-points give the states these energies in meV per Cr, by the share of Cr–Cr pairs that are opposed: parallel, −1.8; 1/3 at 2.86 Å and 2/3 at 4.25 Å (0.3 μB on Cr), −1.0; none at 2.86 Å and all at 4.25 Å (0.4 μB on only half of the Cr), −0.7; no moments, 0. With each relaxed and with the full k-points, the best other state lies 1.3 meV per Cr higher.", "Band gap (BLYP): none, so it is a metal. The density of states at the Fermi level, averaged over about 0.1 eV, is 1.06 per eV per atom. Its spin polarisation is 18%, in favour of the majority spin."]}, "run_times": {"this_calculation": ["BLYP single point, 11 runs: from 4 s (8 atoms, 5×5×5 k-mesh, spin-polarised) to 16 s (8 atoms, 250 k-points, spin-polarised, light settings) on 4 vCPUs (AMD EPYC), summing to 90 s.", "BLYP single point, 9 runs (16 atoms, spin-polarised): from 7 s (6×6×6 k-mesh, light settings) to 19 s (432 k-points) on 16 vCPUs (AMD EPYC), summing to 96 s.", "BLYP relaxation, 4 runs (8 atoms, 432 k-points): from 7 s (5 steps) to 13 s (spin-polarised, 7 steps) on 4 vCPUs (AMD EPYC), summing to 42 s.", "BLYP relaxation (16 atoms, 432 k-points, spin-polarised, 5 steps): 30 s on 16 vCPUs (AMD EPYC).", "BLYP single point (8 atoms, 432 k-points, spin-polarised, light settings): 37 s on 4 vCPUs (AMD EPYC).", "BLYP single point (8 atoms, 432 k-points, spin-polarised, light settings): 14 s on 16 vCPUs (AMD EPYC).", "BLYP single point with band energies (8 atoms, 864 k-points, bands at 121 k-points, spin-polarised): 13 s on 4 vCPUs (AMD EPYC).", "Together these used 49 vCPU-minutes."]}}